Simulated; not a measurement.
{"formula": "Sr6Al2Sn", "space_group": "Immm", "property": "orbital make-up of the electronic states", "method": {"name": "r²SCAN, with Löwdin's projections of the states", "program": "our DFT code", "known_error": "In our tests on 61 crystals, our DFT code and VASP agreed within 0.05 eV on a centre and 1 point on a share nine times in ten, but another choice of orbitals often changes a share by 10 to 60% of itself, and typically moves a centre by 0.1 eV, or by 0.3 for an early metal's d and 0.7 for a metal's p."}, "notes": ["Our DFT code projects the states on free atoms' orbitals, made orthogonal by Löwdin's method, and our own script averages over energy, so counts and shares are approximate.", "The values leave out spin–orbit coupling."], "caution": "Some of these results are doubtful; see the notes after them.", "values": {"filled_shells": null, "shares_at_the_fermi_level_percent": null}, "structure": {"cell": {"a": 10.757, "b": 11.11, "c": 11.842}, "sites": [["Sr", "8l", 0, 0.3089, 0.2484], ["Sr", "8m", 0.1893, 0, 0.1627], ["Sr", "8n", 0.2722, 0.3227, 0], ["Al", "4g", 0, 0.1688, 0], ["Al", "4i", 0, 0, 0.3902], ["Sn", "2b", 0, 0.5, 0.5], ["Sn", "2d", 0.5, 0, 0.5]], "relaxed_in": "r²SCAN", "starting_structure": "a calculated one from the Alexandria database"}, "ground_state": {"method": "r²SCAN", "program": "our DFT code", "energy_above_hull_meV_per_atom": 82, "magnetic_order": "ferromagnetic", "kind_of_order_is_decided_in_this_method": false}, "notes_on_the_results": {"notes": ["A run for this analysis departs from the ground state's: a moment differs by 0.47 μB. So one of the two isn't converged, or they are in different states. For that reason its figures, which follow, don't count as the crystal's values. Filled states per atom, of the shells that this analysis covers, with their centre, and in brackets their mean energies around the 10% and the 90% mark: Al 3p, 3.2 electrons at −1.05 eV (−2.76 to −0.22); Sn 5s, 1.8 electrons at −6.72 eV (−7.03 to −4.62); Sn 5p, 4.2 electrons at −1.27 eV (−2.28 to −0.51). Energies are from the Fermi level, and states are counted down to −17 eV. A shell may have gaps between its marks, and a little weight in a distant band can pull either one far out.", "A run for this analysis departs from the ground state's: a moment differs by 0.47 μB. So one of the two isn't converged, or they are in different states. For that reason its figures, which follow, don't count as the crystal's values. States at the Fermi level, per eV and per atom of each element: Sr 4d 0.408, Al 3p 0.697, Sn 5s 0.014 and Sn 5p 0.154. So the states there are 54% Sr 4d, 31% Al 3p, 3% Sn 5p and 12% in other orbitals. The d shell of Sr is wide enough to take in part of its neighbours' states, so its share can be too high. All the states, of both spins, per eV and atom: 0.505 at the Fermi level. Below it they average 0.688 over 0.3 eV and 0.791 over 1.5 eV, and above it 0.872 and 0.719. Within 1.5 eV of the Fermi level, and averaged over about 0.1 eV, that density is highest (1.04) at +0.25 eV, and stays above half of that from +0.03 to +0.47 eV. It is lowest (0.37) at +0.60 eV.", "The remaining notes are on the crystal's structure and ground state.", "DFT often gives a metal weak moments that the real one lacks, so this one's may not be real."]}, "run_times": {"this_property": ["Our DFT code, r²SCAN single point with density of states, 8 runs (18 atoms, 9×9×9 k-mesh for the density of states, spin-polarised): from 3.5 min (5×5×5 k-mesh) to 9.6 min (7×7×7 k-mesh) on 16 vCPUs, summing to 42 min.", "Of these, the runs added for the analysis of the shells (methods run: r²SCAN) used 5.9 vCPU-hours.", "Of these, the runs added for the analysis of the Fermi level (methods run: r²SCAN) used 5.2 vCPU-hours.", "A calculation may also rest on runs that weren't added for it."]}}